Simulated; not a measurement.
{"formula": "La2Ni4Sb3P", "space_group": "P-4m2", "property": "Mössbauer parameters", "of": {"nucleus": "121Sb"}, "method": {"name": "r²SCAN", "program": "dft", "known_error": "In our tests its isomer shifts missed 16 measured ones by 0.5 mm/s on average, and its quadrupole couplings missed 83 measured ones of various elements, three of them Sb's, by 10% in the median."}, "notes": ["The parameters are for atoms at rest. Velocities are for the γ ray of 37.13 keV. The coupling is eQVzz, for the ground level's tabulated quadrupole moment Q of −543 mb (Stone, IAEA, INDC(NDS)-0833, 2021). A site's number counts its element's sites in the structure's order.", "The isomer shift is against InSb, from the density at the nucleus by a straight line that is fitted to the measured shifts of 16 sites. In our tests that line put InSb itself at +0.47 mm/s, and not at zero. How well it ranks similar crystals hasn't been tested.", "Spin–orbit coupling is left out, which can move the gradients at and beside Sb. In our tests it moved some heavy elements' by next to nothing, and Bi's in Bi₂Se₃ by over half."], "structure": {"cell": {"a": 4.42, "c": 9.799}, "sites": [["La", "2g", 0, 0.5, 0.2536], ["Ni", "1a", 0, 0, 0], ["Ni", "1b", 0.5, 0.5, 0], ["Ni", "2g", 0, 0.5, 0.6072], ["Sb", "1c", 0.5, 0.5, 0.5], ["Sb", "2g", 0, 0.5, 0.8696], ["P", "1d", 0, 0, 0.5]], "relaxed_in": "r²SCAN", "starting_structure": "a calculated one from the Alexandria database"}, "values": {"sites": {"Sb1": {"isomer_shift_mm_per_s": 0.66, "quadrupole_coupling_mm_per_s": 7.71, "Vzz_1e21_V_per_m2": -17.6, "asymmetry": 0, "Vzz_axis": "along c"}, "Sb2": {"isomer_shift_mm_per_s": 2.16, "quadrupole_coupling_mm_per_s": -1.48, "Vzz_1e21_V_per_m2": 3.37, "asymmetry": 0.1, "Vzz_axis": "along c (towards a neighbouring Ni)"}}, "mean_isomer_shift_mm_per_s": 1.66}, "ground_state": {"method": "r²SCAN", "program": "dft", "energy_above_hull_meV_per_atom": 73, "magnetic_order": "none"}, "notes_on_the_results": {"notes": ["By Löwdin's projections, Sb1's valence shell holds 1.57 s and 3.49 p electrons, of which the p orbital along the axis of Vzz holds 1.29 electrons, and the two across it 1.10 each on average; Sb2's valence shell holds 1.54 s and 3.77 p electrons, of which the p orbital along the axis of Vzz holds 1.24 electrons, and the two across it 1.26 each on average. These counts move charge from anions to cations, so they compare only between sites with like neighbours, and to about 0.03 electron. In our tests an imbalance of under 0.2 electron followed the gradient poorly. In a few test crystals an s electron was worth about −19 mm/s of shift, and a p electron +1."]}, "run_times": {"this_property": ["r²SCAN single point with electric field gradients (10 atoms, 2,028 k-points): 35 s on 16 vCPUs (AMD EPYC).", "r²SCAN single point with electric field gradients (10 atoms, 968 k-points): 74 s on 4 vCPUs (AMD EPYC).", "r²SCAN single point (10 atoms, 486 k-points): 75 s on 4 vCPUs (AMD EPYC).", "Together these used 19 vCPU-minutes."]}}